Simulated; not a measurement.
{"material": "amorphous Al₀.₇Si₀.₃O₁.₆₅ on 4H-SiC", "family": "amorphous insulators on GaN and silicon carbide", "design": {"channel": "4H-SiC", "host": "Al", "guest": "Si", "share": 0.3, "nitrogen": 0}, "what": "one periodic stack of amorphous Al₀.₇Si₀.₃O₁.₆₅ and 4H-SiC(0001), with two interfaces", "formula": "Al30C120H24O83Si133", "method": "Quenched from the melt with the learned potential PET-MAD, and partly relaxed in r²SCAN with the channel's inner planes held. The barriers use this stack's line-up, HSE06 edges for the channel, and dielectric-dependent PBE0 edges for the vibrating glass. The channel is two mirrored halves, whose backs are capped with hydrogen and face each other across a gap.", "check_against_measurements": {"summary": "Barriers for holes were compared with 18 photoemission values from three groups, mostly of simple oxides on GaN. A change of insulator within one group's values was 0.63 eV off, against 1.03 eV for predicting no change, but among the metal oxides alone it was hardly better than predicting no change. Barriers for electrons failed the same check (1.6 eV off, no better than no change), and oxynitrides, the interface's own dipole and the other properties are unchecked.", "properties": {"barrier for holes": {"bar": "missed, with an error in a change of 0.63 eV, where 0.5 was allowed and predicting no change gives 1.03", "least_change_taken_as_resolved": "0.65 eV"}}, "failed": {"barrier for electrons": "an error in a change of 1.63 eV, against a bar of 0.50 and 1.60 for predicting no change"}}, "caveats": ["The hybrid's gaps of these glasses can miss those of real films by about 2 eV either way. Silica's is 9.9 eV against a measured 8.9 (Afanas'ev and Stesmans, 2000), and MgO's barriers on GaN are 2.3 eV for holes and 0.1 for electrons, against a measured 1.2 and 2.8 (Supardan and colleagues, 2019)."], "caution": "Some of these results are doubtful; see the notes after them.", "against_photoemission": "This very pair wasn't compared. In the check's Al₂O₃ on 4H-SiC, the insulator's conduction edge over the channel's valence edge is 0.82 eV below one group's measured value, and the barrier for holes is 0.71 eV above one group's measured value. This design may miss by another amount.", "quench_ps": 13.8, "barriers_ev": {"electrons": 1.092, "holes": 3.634}, "r2scan_gap_at_one_k_point_ev": 2.555, "largest_force_left_ev_angstrom": 0.113, "structure_from_learned_potential": {"lattice_angstrom": [[9.228, 5.328, 0.0], [-9.228, 5.328, 0.0], [0.0, 0.0, 45.184]], "sites_fractional": [["Si", 0.997, 0.5003, 0.6073], ["Si", 0.1673, 0.8324, 0.6037], ["Si", 0.001, 0.9987, 0.6053], ["Si", 0.1678, 0.332, 0.6069], ["Si", 0.3283, 0.6602, 0.608], ["Si", 0.3339, 0.1664, 0.6068], ["Si", 0.5016, 0.5021, 0.606], ["Si", 0.6684, 0.8361, 0.6082], ["Si", 0.4975, 0.0018, 0.6065], ["Si", 0.6668, 0.3308, 0.608], ["Si", 0.8338, 0.6695, 0.6068], ["Si", 0.8273, 0.1649, 0.609], ["C", 0.1656, 0.6646, 0.5924], ["C", 0.3335, 0.0012, 0.5919], ["C", 0.1677, 0.1668, 0.5928], ["C", 0.3319, 0.498, 0.5924], ["C", 0.4975, 0.832, 0.5948], ["C", 0.4999, 0.3324, 0.5934], ["C", 0.6679, 0.6703, 0.5928], ["C", 0.8342, 0.0016, 0.5936], ["C", 0.6647, 0.1645, 0.5923], ["C", 0.8309, 0.5003, 0.5933], ["C", 0.0004, 0.8332, 0.5914], ["C", 0.9985, 0.3317, 0.5945], ["Si", 0.1664, 0.6657, 0.5508], ["Si", 0.3339, 0.0008, 0.5503], ["Si", 0.1671, 0.1671, 0.5508], ["Si", 0.3327, 0.4996, 0.5509], ["Si", 0.4996, 0.8329, 0.5517], ["Si", 0.5001, 0.3329, 0.5513], ["Si", 0.6671, 0.6677, 0.5511], ["Si", 0.8331, 0.0004, 0.5513], ["Si", 0.6665, 0.1663, 0.551], ["Si", 0.8326, 0.4998, 0.5514], ["Si", 0.9996, 0.833, 0.5502], ["Si", 0.9993, 0.3327, 0.5517], ["C", 0.1667, 0.5, 0.537], ["C", 0.3333, 0.8333, 0.537], ["C", 0.1667, 1.0, 0.537], ["C", 0.3333, 0.3333, 0.537], ["C", 0.5, 0.6667, 0.537], ["C", 0.5, 0.1667, 0.537], ["C", 0.6667, 0.5, 0.537], ["C", 0.8333, 0.8333, 0.537], ["C", 0.6667, 1.0, 0.537], ["C", 0.8333, 0.3333, 0.537], ["C", 0.0, 0.6667, 0.537], ["C", 0.0, 0.1667, 0.537], ["Si", 0.1667, 0.5, 0.4951], ["Si", 0.3333, 0.8333, 0.4951], ["Si", 0.1667, 1.0, 0.4951], ["Si", 0.3333, 0.3333, 0.4951], ["Si", 0.5, 0.6667, 0.4951], ["Si", 0.5, 0.1667, 0.4951], ["Si", 0.6667, 0.5, 0.4951], ["Si", 0.8333, 0.8333, 0.4951], ["Si", 0.6667, 1.0, 0.4951], ["Si", 0.8333, 0.3333, 0.4951], ["Si", 0.0, 0.6667, 0.4951], ["Si", 0.0, 0.1667, 0.4951], ["C", 0.1667, 0.6667, 0.4811], ["C", 0.3333, 0.0, 0.4811], ["C", 0.1667, 0.1667, 0.4811], ["C", 0.3333, 0.5, 0.4811], ["C", 0.5, 0.8333, 0.4811], ["C", 0.5, 0.3333, 0.4811], ["C", 0.6667, 0.6667, 0.4811], ["C", 0.8333, 0.0, 0.4811], ["C", 0.6667, 0.1667, 0.4811], ["C", 0.8333, 0.5, 0.4811], ["C", 0.0, 0.8333, 0.4811], ["C", 0.0, 0.3333, 0.4811], ["Si", 0.1667, 0.6667, 0.4393], ["Si", 0.3333, 0.0, 0.4393], ["Si", 0.1667, 0.1667, 0.4393], ["Si", 0.3333, 0.5, 0.4393], ["Si", 0.5, 0.8333, 0.4393], ["Si", 0.5, 0.3333, 0.4393], ["Si", 0.6667, 0.6667, 0.4393], ["Si", 0.8333, 0.0, 0.4393], ["Si", 0.6667, 0.1667, 0.4393], ["Si", 0.8333, 0.5, 0.4393], ["Si", 0.0, 0.8333, 0.4393], ["Si", 0.0, 0.3333, 0.4393], ["C", 1.0, 0.5, 0.4255], ["C", 0.1667, 0.8333, 0.4255], ["C", 0.0, 0.0, 0.4255], ["C", 0.1667, 0.3333, 0.4255], ["C", 0.3333, 0.6667, 0.4255], ["C", 0.3333, 0.1667, 0.4255], ["C", 0.5, 0.5, 0.4255], ["C", 0.6667, 0.8333, 0.4255], ["C", 0.5, 1.0, 0.4255], ["C", 0.6667, 0.3333, 0.4255], ["C", 0.8333, 0.6667, 0.4255], ["C", 0.8333, 0.1667, 0.4255], ["Si", 1.0, 0.5, 0.3836], ["Si", 0.1667, 0.8333, 0.3836], ["Si", 0.0, 0.0, 0.3836], ["Si", 0.1667, 0.3333, 0.3836], ["Si", 0.3333, 0.6667, 0.3836], ["Si", 0.3333, 0.1667, 0.3836], ["Si", 0.5, 0.5, 0.3836], ["Si", 0.6667, 0.8333, 0.3836], ["Si", 0.5, 1.0, 0.3836], ["Si", 0.6667, 0.3333, 0.3836], ["Si", 0.8333, 0.6667, 0.3836], ["Si", 0.8333, 0.1667, 0.3836], ["C", 0.1667, 0.6667, 0.3696], ["C", 0.3333, 0.0, 0.3696], ["C", 0.1667, 0.1667, 0.3696], ["C", 0.3333, 0.5, 0.3696], ["C", 0.5, 0.8333, 0.3696], ["C", 0.5, 0.3333, 0.3696], ["C", 0.6667, 0.6667, 0.3696], ["C", 0.8333, 0.0, 0.3696], ["C", 0.6667, 0.1667, 0.3696], ["C", 0.8333, 0.5, 0.3696], ["C", 0.0, 0.8333, 0.3696], ["C", 0.0, 0.3333, 0.3696], ["H", 0.1667, 0.6667, 0.346], ["H", 0.3333, 0.0, 0.346], ["H", 0.1667, 0.1667, 0.346], ["H", 0.3333, 0.5, 0.346], ["H", 0.5, 0.8333, 0.346], ["H", 0.5, 0.3333, 0.346], ["H", 0.6667, 0.6667, 0.346], ["H", 0.8333, 0.0, 0.346], ["H", 0.6667, 0.1667, 0.346], ["H", 0.8333, 0.5, 0.346], ["H", 0.0, 0.8333, 0.346], ["H", 0.0, 0.3333, 0.346], ["Si", 0.0015, 0.5054, 0.0022], ["Si", 0.1682, 0.8402, 0.9988], ["Si", 0.9979, 0.9992, 0.9998], ["Si", 0.1681, 0.3401, 0.0008], ["Si", 0.3378, 0.6702, 0.0014], ["Si", 0.3346, 0.1678, 0.9988], ["Si", 0.5035, 0.5009, 0.001], ["Si", 0.6662, 0.838, 1.0], ["Si", 0.496, 0.9922, 0.9994], ["Si", 0.6675, 0.3357, 0.9999], ["Si", 0.8358, 0.6691, 0.0006], ["Si", 0.8428, 0.1772, 0.9977], ["C", 0.1708, 0.6729, 0.0133], ["C", 0.3349, 0.0024, 0.0137], ["C", 0.1669, 0.1702, 0.0125], ["C", 0.3365, 0.5021, 0.0141], ["C", 0.5011, 0.833, 0.0157], ["C", 0.4999, 0.3337, 0.0142], ["C", 0.6689, 0.6703, 0.0135], ["C", 0.8337, 0.0056, 0.0128], ["C", 0.6681, 0.166, 0.0112], ["C", 0.8339, 0.5027, 0.0148], ["C", 0.0008, 0.8342, 0.0143], ["C", 0.0029, 0.3382, 0.015], ["Si", 0.1677, 0.6686, 0.0556], ["Si", 0.3336, 0.0004, 0.0554], ["Si", 0.1667, 0.1672, 0.0551], ["Si", 0.3339, 0.5001, 0.0561], ["Si", 0.5002, 0.8335, 0.0564], ["Si", 0.4997, 0.3329, 0.0557], ["Si", 0.6672, 0.6675, 0.0557], ["Si", 0.8332, 0.0014, 0.0551], ["Si", 0.667, 0.1662, 0.0546], ["Si", 0.8333, 0.5006, 0.0561], ["Si", 0.0002, 0.8333, 0.0558], ["Si", 0.0001, 0.3333, 0.0562], ["C", 0.1667, 0.5, 0.0695], ["C", 0.3333, 0.8333, 0.0695], ["C", 0.1667, 1.0, 0.0695], ["C", 0.3333, 0.3333, 0.0695], ["C", 0.5, 0.6667, 0.0695], ["C", 0.5, 0.1667, 0.0695], ["C", 0.6667, 0.5, 0.0695], ["C", 0.8333, 0.8333, 0.0695], ["C", 0.6667, 1.0, 0.0695], ["C", 0.8333, 0.3333, 0.0695], ["C", 0.0, 0.6667, 0.0695], ["C", 0.0, 0.1667, 0.0695], ["Si", 0.1667, 0.5, 0.1114], ["Si", 0.3333, 0.8333, 0.1114], ["Si", 0.1667, 1.0, 0.1114], ["Si", 0.3333, 0.3333, 0.1114], ["Si", 0.5, 0.6667, 0.1114], ["Si", 0.5, 0.1667, 0.1114], ["Si", 0.6667, 0.5, 0.1114], ["Si", 0.8333, 0.8333, 0.1114], ["Si", 0.6667, 1.0, 0.1114], ["Si", 0.8333, 0.3333, 0.1114], ["Si", 0.0, 0.6667, 0.1114], ["Si", 0.0, 0.1667, 0.1114], ["C", 0.1667, 0.6667, 0.1254], ["C", 0.3333, 0.0, 0.1254], ["C", 0.1667, 0.1667, 0.1254], ["C", 0.3333, 0.5, 0.1254], ["C", 0.5, 0.8333, 0.1254], ["C", 0.5, 0.3333, 0.1254], ["C", 0.6667, 0.6667, 0.1254], ["C", 0.8333, 0.0, 0.1254], ["C", 0.6667, 0.1667, 0.1254], ["C", 0.8333, 0.5, 0.1254], ["C", 0.0, 0.8333, 0.1254], ["C", 0.0, 0.3333, 0.1254], ["Si", 0.1667, 0.6667, 0.1672], ["Si", 0.3333, 0.0, 0.1672], ["Si", 0.1667, 0.1667, 0.1672], ["Si", 0.3333, 0.5, 0.1672], ["Si", 0.5, 0.8333, 0.1672], ["Si", 0.5, 0.3333, 0.1672], ["Si", 0.6667, 0.6667, 0.1672], ["Si", 0.8333, 0.0, 0.1672], ["Si", 0.6667, 0.1667, 0.1672], ["Si", 0.8333, 0.5, 0.1672], ["Si", 0.0, 0.8333, 0.1672], ["Si", 0.0, 0.3333, 0.1672], ["C", 1.0, 0.5, 0.181], ["C", 0.1667, 0.8333, 0.181], ["C", 0.0, 0.0, 0.181], ["C", 0.1667, 0.3333, 0.181], ["C", 0.3333, 0.6667, 0.181], ["C", 0.3333, 0.1667, 0.181], ["C", 0.5, 0.5, 0.181], ["C", 0.6667, 0.8333, 0.181], ["C", 0.5, 1.0, 0.181], ["C", 0.6667, 0.3333, 0.181], ["C", 0.8333, 0.6667, 0.181], ["C", 0.8333, 0.1667, 0.181], ["Si", 1.0, 0.5, 0.2229], ["Si", 0.1667, 0.8333, 0.2229], ["Si", 0.0, 0.0, 0.2229], ["Si", 0.1667, 0.3333, 0.2229], ["Si", 0.3333, 0.6667, 0.2229], ["Si", 0.3333, 0.1667, 0.2229], ["Si", 0.5, 0.5, 0.2229], ["Si", 0.6667, 0.8333, 0.2229], ["Si", 0.5, 1.0, 0.2229], ["Si", 0.6667, 0.3333, 0.2229], ["Si", 0.8333, 0.6667, 0.2229], ["Si", 0.8333, 0.1667, 0.2229], ["C", 0.1667, 0.6667, 0.2369], ["C", 0.3333, 0.0, 0.2369], ["C", 0.1667, 0.1667, 0.2369], ["C", 0.3333, 0.5, 0.2369], ["C", 0.5, 0.8333, 0.2369], ["C", 0.5, 0.3333, 0.2369], ["C", 0.6667, 0.6667, 0.2369], ["C", 0.8333, 0.0, 0.2369], ["C", 0.6667, 0.1667, 0.2369], ["C", 0.8333, 0.5, 0.2369], ["C", 0.0, 0.8333, 0.2369], ["C", 0.0, 0.3333, 0.2369], ["H", 0.1667, 0.6667, 0.2605], ["H", 0.3333, 0.0, 0.2605], ["H", 0.1667, 0.1667, 0.2605], ["H", 0.3333, 0.5, 0.2605], ["H", 0.5, 0.8333, 0.2605], ["H", 0.5, 0.3333, 0.2605], ["H", 0.6667, 0.6667, 0.2605], ["H", 0.8333, 0.0, 0.2605], ["H", 0.6667, 0.1667, 0.2605], ["H", 0.8333, 0.5, 0.2605], ["H", 0.0, 0.8333, 0.2605], ["H", 0.0, 0.3333, 0.2605], ["O", 0.805, 0.5465, 0.8519], ["O", 0.1577, 0.9777, 0.6845], ["Al", 0.2552, 0.015, 0.9387], ["O", 0.6127, 0.9678, 0.6905], ["Al", 0.5685, 0.8979, 0.8516], ["O", 0.0987, 0.9498, 0.9165], ["O", 0.5672, 0.9153, 0.7879], ["Al", 0.5365, 0.7376, 0.7743], ["O", 0.236, 0.4274, 0.8604], ["O", 0.3247, 0.8877, 0.6969], ["Si", 0.4658, 0.9979, 0.7832], ["O", 0.5901, 0.1951, 0.6972], ["O", 0.8442, 0.3931, 0.8159], ["Al", 0.4141, 0.5832, 0.7265], ["Si", 0.6755, 0.3625, 0.7085], ["Al", 0.151, 0.8449, 0.7113], ["O", 0.866, 0.9932, 0.69], ["O", 0.2685, 0.7528, 0.8998], ["O", 0.056, 0.4379, 0.9155], ["Al", 0.9911, 0.6384, 0.7676], ["O", 0.0191, 0.996, 0.642], ["Al", 0.9487, 0.8346, 0.9411], ["O", 0.9834, 0.4694, 0.7603], ["O", 0.0645, 0.1489, 0.8276], ["O", 0.4708, 0.9833, 0.8636], ["O", 0.4693, 0.9415, 0.9647], ["O", 0.4729, 0.666, 0.9209], ["Al", 0.5611, 0.5605, 0.6764], ["O", 0.3927, 0.6035, 0.7987], ["O", 0.318, 0.8812, 0.7993], ["O", 0.9837, 0.9784, 0.9649], ["O", 0.3312, 0.16, 0.9631], ["O", 0.5489, 0.5824, 0.7547], ["O", 0.1782, 0.321, 0.6444], ["Al", 0.1626, 0.1459, 0.6634], ["O", 0.6215, 0.4526, 0.7976], ["O", 0.8473, 0.4178, 0.7037], ["O", 0.4216, 0.7103, 0.8533], ["O", 0.8103, 0.8137, 0.917], ["O", 0.6658, 0.8326, 0.875], ["Al", 0.2387, 0.4858, 0.6675], ["O", 0.4684, 0.7622, 0.7385], ["Al", 0.6524, 0.1573, 0.6633], ["Al", 0.3173, 0.9827, 0.663], ["O", 0.3816, 0.5089, 0.6915], ["O", 0.8525, 0.6958, 0.6424], ["O", 0.5069, 0.5004, 0.9637], ["Al", 0.0559, 0.4101, 0.7285], ["O", 0.9974, 0.5035, 0.6428], ["Si", 0.9386, 0.5506, 0.8347], ["O", 0.9806, 0.9902, 0.7392], ["Al", 0.5087, 0.6646, 0.883], ["O", 0.6639, 0.4676, 0.9098], ["Al", 0.3643, 0.104, 0.8582], ["Al", 0.9172, 0.8671, 0.7671], ["O", 0.9868, 0.6744, 0.9005], ["Al", 0.0939, 0.5972, 0.8954], ["Si", 0.7006, 0.8868, 0.6795], ["Al", 0.6332, 0.3149, 0.8162], ["O", 0.9192, 0.089, 0.8892], ["O", 0.8283, 0.6645, 0.9631], ["Al", 0.2603, 0.4357, 0.7815], ["O", 0.172, 0.8437, 0.6403], ["Al", 0.9467, 0.3451, 0.7913], ["O", 0.8301, 0.6626, 0.7647], ["Si", 0.0182, 0.3758, 0.9485], ["O", 0.6248, 0.4635, 0.6934], ["Al", 0.9789, 0.535, 0.6792], ["Si", 0.3218, 0.3704, 0.8801], ["Si", 0.5032, 0.8184, 0.9453], ["Si", 0.6571, 0.5157, 0.7645], ["Al", 0.0118, 0.8294, 0.6598], ["O", 0.2413, 0.264, 0.7825], ["O", 0.1263, 0.4363, 0.8056], ["O", 0.4618, 0.0143, 0.7485], ["Si", 0.9818, 0.1035, 0.7148], ["O", 0.4834, 0.0168, 0.6438], ["O", 0.3594, 0.6665, 0.9643], ["O", 0.6453, 0.8387, 0.9639], ["O", 0.0039, 0.5011, 0.9662], ["O", 0.6776, 0.8497, 0.6442], ["O", 0.2936, 0.1031, 0.8203], ["Al", 0.36, 0.5063, 0.9431], ["O", 0.317, 0.1468, 0.6443], ["O", 0.079, 0.5663, 0.8538], ["O", 0.9512, 0.2239, 0.7295], ["O", 0.2576, 0.1959, 0.8724], ["O", 0.0677, 0.9523, 0.7938], ["O", 0.6671, 0.3117, 0.6432], ["O", 0.5475, 0.2796, 0.8528], ["O", 0.8528, 0.1601, 0.7855], ["O", 0.0133, 0.71, 0.6886], ["O", 0.8873, 0.2195, 0.9617], ["O", 0.1603, 0.8551, 0.9628], ["Si", 0.8313, 0.913, 0.8892], ["O", 0.9503, 0.9027, 0.8658], ["Al", 0.6436, 0.4497, 0.8731], ["O", 0.7262, 0.0044, 0.8325], ["Al", 0.0546, 0.106, 0.8644], ["O", 0.0221, 0.6802, 0.8085], ["O", 0.6717, 0.3575, 0.9649], ["O", 0.6563, 0.391, 0.7443], ["O", 0.1933, 0.9068, 0.8558], ["O", 0.3086, 0.38, 0.9148], ["Al", 0.2599, 0.5597, 0.8341], ["Al", 0.4787, 0.9226, 0.7183], ["Al", 0.672, 0.4986, 0.946], ["O", 0.64, 0.7293, 0.6945], ["O", 0.1322, 0.2021, 0.6971], ["O", 0.3679, 0.0428, 0.9065], ["O", 0.5053, 0.5108, 0.641], ["O", 0.1042, 0.7885, 0.7475], ["O", 0.5636, 0.1469, 0.8006], ["O", 0.7555, 0.8628, 0.7833], ["Al", 0.1741, 0.8868, 0.8157], ["O", 0.799, 0.1532, 0.6446], ["O", 0.2405, 0.4746, 0.7447], ["Si", 0.1697, 0.1308, 0.8049], ["O", 0.5343, 0.9181, 0.915], ["Al", 0.0601, 0.8419, 0.8842], ["Si", 0.4016, 0.9157, 0.8969], ["Si", 0.7449, 0.0035, 0.7977], ["O", 0.3096, 0.6347, 0.6435], ["O", 0.4963, 0.4958, 0.8712], ["O", 0.1719, 0.3794, 0.9634], ["O", 0.1182, 0.5003, 0.6939]]}, "structure_after_r2scan": {"lattice_angstrom": [[9.228, 5.328, 0.0], [-9.228, 5.328, 0.0], [0.0, 0.0, 45.184]], "sites_fractional": [["Si", 0.9967, 0.4991, 0.6069], ["Si", 0.1668, 0.8309, 0.6034], ["Si", 0.0002, 0.9974, 0.6051], ["Si", 0.1677, 0.3308, 0.6067], ["Si", 0.3287, 0.6588, 0.6078], ["Si", 0.3332, 0.1651, 0.6066], ["Si", 0.502, 0.5008, 0.6061], ["Si", 0.6677, 0.8349, 0.6078], ["Si", 0.497, 0.0003, 0.6061], ["Si", 0.6664, 0.3311, 0.6071], ["Si", 0.8334, 0.6683, 0.6064], ["Si", 0.8273, 0.1641, 0.6084], ["C", 0.1659, 0.6636, 0.5924], ["C", 0.3329, 1.0, 0.5918], ["C", 0.167, 0.1655, 0.5927], ["C", 0.3326, 0.4969, 0.5925], ["C", 0.4972, 0.8311, 0.5947], ["C", 0.4992, 0.3316, 0.5932], ["C", 0.6672, 0.669, 0.5928], ["C", 0.8338, 0.0005, 0.5935], ["C", 0.6642, 0.1638, 0.5921], ["C", 0.8311, 0.4996, 0.5929], ["C", 0.0003, 0.8324, 0.5913], ["C", 0.9988, 0.3309, 0.5944], ["Si", 0.1664, 0.6656, 0.5508], ["Si", 0.3339, 0.0007, 0.5503], ["Si", 0.1671, 0.1669, 0.5507], ["Si", 0.3329, 0.4994, 0.551], ["Si", 0.4994, 0.8327, 0.5517], ["Si", 0.4997, 0.3326, 0.5512], ["Si", 0.6669, 0.6673, 0.5511], ["Si", 0.8332, 0.0002, 0.5513], ["Si", 0.6663, 0.166, 0.5509], ["Si", 0.8326, 0.4999, 0.5512], ["Si", 0.9995, 0.8328, 0.5502], ["Si", 0.9995, 0.3325, 0.5516], ["C", 0.1667, 0.5, 0.537], ["C", 0.3333, 0.8333, 0.537], ["C", 0.1667, 1.0, 0.537], ["C", 0.3333, 0.3333, 0.537], ["C", 0.5, 0.6667, 0.537], ["C", 0.5, 0.1667, 0.537], ["C", 0.6667, 0.5, 0.537], ["C", 0.8333, 0.8333, 0.537], ["C", 0.6667, 1.0, 0.537], ["C", 0.8333, 0.3333, 0.537], ["C", 0.0, 0.6667, 0.537], ["C", 0.0, 0.1667, 0.537], ["Si", 0.1667, 0.5, 0.4951], ["Si", 0.3333, 0.8333, 0.4951], ["Si", 0.1667, 1.0, 0.4951], ["Si", 0.3333, 0.3333, 0.4951], ["Si", 0.5, 0.6667, 0.4951], ["Si", 0.5, 0.1667, 0.4951], ["Si", 0.6667, 0.5, 0.4951], ["Si", 0.8333, 0.8333, 0.4951], ["Si", 0.6667, 1.0, 0.4951], ["Si", 0.8333, 0.3333, 0.4951], ["Si", 0.0, 0.6667, 0.4951], ["Si", 0.0, 0.1667, 0.4951], ["C", 0.1667, 0.6667, 0.4811], ["C", 0.3333, 0.0, 0.4811], ["C", 0.1667, 0.1667, 0.4811], ["C", 0.3333, 0.5, 0.4811], ["C", 0.5, 0.8333, 0.4811], ["C", 0.5, 0.3333, 0.4811], ["C", 0.6667, 0.6667, 0.4811], ["C", 0.8333, 0.0, 0.4811], ["C", 0.6667, 0.1667, 0.4811], ["C", 0.8333, 0.5, 0.4811], ["C", 0.0, 0.8333, 0.4811], ["C", 0.0, 0.3333, 0.4811], ["Si", 0.1667, 0.6667, 0.4393], ["Si", 0.3333, 0.0, 0.4393], ["Si", 0.1667, 0.1667, 0.4393], ["Si", 0.3333, 0.5, 0.4393], ["Si", 0.5, 0.8333, 0.4393], ["Si", 0.5, 0.3333, 0.4393], ["Si", 0.6667, 0.6667, 0.4393], ["Si", 0.8333, 0.0, 0.4393], ["Si", 0.6667, 0.1667, 0.4393], ["Si", 0.8333, 0.5, 0.4393], ["Si", 0.0, 0.8333, 0.4393], ["Si", 0.0, 0.3333, 0.4393], ["C", 1.0, 0.5, 0.4255], ["C", 0.1667, 0.8333, 0.4255], ["C", 0.0, 0.0, 0.4255], ["C", 0.1667, 0.3333, 0.4255], ["C", 0.3333, 0.6667, 0.4255], ["C", 0.3333, 0.1667, 0.4255], ["C", 0.5, 0.5, 0.4255], ["C", 0.6667, 0.8333, 0.4255], ["C", 0.5, 1.0, 0.4255], ["C", 0.6667, 0.3333, 0.4255], ["C", 0.8333, 0.6667, 0.4255], ["C", 0.8333, 0.1667, 0.4255], ["Si", 1.0, 0.5, 0.3836], ["Si", 0.1667, 0.8333, 0.3836], ["Si", 0.0, 0.0, 0.3836], ["Si", 0.1667, 0.3333, 0.3836], ["Si", 0.3333, 0.6667, 0.3836], ["Si", 0.3333, 0.1667, 0.3836], ["Si", 0.5, 0.5, 0.3836], ["Si", 0.6667, 0.8333, 0.3836], ["Si", 0.5, 1.0, 0.3836], ["Si", 0.6667, 0.3333, 0.3836], ["Si", 0.8333, 0.6667, 0.3836], ["Si", 0.8333, 0.1667, 0.3836], ["C", 0.1667, 0.6667, 0.3696], ["C", 0.3333, 0.0, 0.3696], ["C", 0.1667, 0.1667, 0.3696], ["C", 0.3333, 0.5, 0.3696], ["C", 0.5, 0.8333, 0.3696], ["C", 0.5, 0.3333, 0.3696], ["C", 0.6667, 0.6667, 0.3696], ["C", 0.8333, 0.0, 0.3696], ["C", 0.6667, 0.1667, 0.3696], ["C", 0.8333, 0.5, 0.3696], ["C", 0.0, 0.8333, 0.3696], ["C", 0.0, 0.3333, 0.3696], ["H", 0.1667, 0.6667, 0.346], ["H", 0.3333, 0.0, 0.346], ["H", 0.1667, 0.1667, 0.346], ["H", 0.3333, 0.5, 0.346], ["H", 0.5, 0.8333, 0.346], ["H", 0.5, 0.3333, 0.346], ["H", 0.6667, 0.6667, 0.346], ["H", 0.8333, 0.0, 0.346], ["H", 0.6667, 0.1667, 0.346], ["H", 0.8333, 0.5, 0.346], ["H", 0.0, 0.8333, 0.346], ["H", 0.0, 0.3333, 0.346], ["Si", 0.0004, 0.5033, 0.0019], ["Si", 0.1678, 0.8374, 0.9991], ["Si", 0.997, 0.9982, 0.9999], ["Si", 0.1667, 0.3376, 0.001], ["Si", 0.3361, 0.6681, 0.0014], ["Si", 0.3328, 0.1645, 0.9983], ["Si", 0.5017, 0.4984, 0.001], ["Si", 0.6645, 0.8355, 1.0], ["Si", 0.4955, 0.9908, 0.9992], ["Si", 0.6664, 0.3341, 0.9996], ["Si", 0.8341, 0.6671, 0.0005], ["Si", 0.841, 0.1746, 0.998], ["C", 0.1692, 0.6703, 0.0133], ["C", 0.3347, 0.0008, 0.0136], ["C", 0.1661, 0.1684, 0.0124], ["C", 0.3352, 0.5002, 0.014], ["C", 0.5001, 0.8315, 0.0156], ["C", 0.4984, 0.3312, 0.0138], ["C", 0.6674, 0.6682, 0.0134], ["C", 0.8326, 0.0034, 0.0128], ["C", 0.667, 0.1648, 0.011], ["C", 0.8333, 0.5012, 0.0144], ["C", 0.9998, 0.8328, 0.0141], ["C", 0.0018, 0.3365, 0.015], ["Si", 0.1675, 0.6681, 0.0556], ["Si", 0.3337, 0.0002, 0.0553], ["Si", 0.1666, 0.167, 0.0551], ["Si", 0.3337, 0.4998, 0.0561], ["Si", 0.5, 0.8331, 0.0564], ["Si", 0.4993, 0.3322, 0.0555], ["Si", 0.6669, 0.6671, 0.0556], ["Si", 0.8328, 0.001, 0.0552], ["Si", 0.6667, 0.1658, 0.0546], ["Si", 0.8332, 0.5004, 0.0559], ["Si", 0.9999, 0.8328, 0.0557], ["Si", 0.9999, 0.3331, 0.0562], ["C", 0.1667, 0.5, 0.0695], ["C", 0.3333, 0.8333, 0.0695], ["C", 0.1667, 1.0, 0.0695], ["C", 0.3333, 0.3333, 0.0695], ["C", 0.5, 0.6667, 0.0695], ["C", 0.5, 0.1667, 0.0695], ["C", 0.6667, 0.5, 0.0695], ["C", 0.8333, 0.8333, 0.0695], ["C", 0.6667, 1.0, 0.0695], ["C", 0.8333, 0.3333, 0.0695], ["C", 0.0, 0.6667, 0.0695], ["C", 0.0, 0.1667, 0.0695], ["Si", 0.1667, 0.5, 0.1114], ["Si", 0.3333, 0.8333, 0.1114], ["Si", 0.1667, 1.0, 0.1114], ["Si", 0.3333, 0.3333, 0.1114], ["Si", 0.5, 0.6667, 0.1114], ["Si", 0.5, 0.1667, 0.1114], ["Si", 0.6667, 0.5, 0.1114], ["Si", 0.8333, 0.8333, 0.1114], ["Si", 0.6667, 1.0, 0.1114], ["Si", 0.8333, 0.3333, 0.1114], ["Si", 0.0, 0.6667, 0.1114], ["Si", 0.0, 0.1667, 0.1114], ["C", 0.1667, 0.6667, 0.1254], ["C", 0.3333, 0.0, 0.1254], ["C", 0.1667, 0.1667, 0.1254], ["C", 0.3333, 0.5, 0.1254], ["C", 0.5, 0.8333, 0.1254], ["C", 0.5, 0.3333, 0.1254], ["C", 0.6667, 0.6667, 0.1254], ["C", 0.8333, 0.0, 0.1254], ["C", 0.6667, 0.1667, 0.1254], ["C", 0.8333, 0.5, 0.1254], ["C", 0.0, 0.8333, 0.1254], ["C", 0.0, 0.3333, 0.1254], ["Si", 0.1667, 0.6667, 0.1672], ["Si", 0.3333, 0.0, 0.1672], ["Si", 0.1667, 0.1667, 0.1672], ["Si", 0.3333, 0.5, 0.1672], ["Si", 0.5, 0.8333, 0.1672], ["Si", 0.5, 0.3333, 0.1672], ["Si", 0.6667, 0.6667, 0.1672], ["Si", 0.8333, 0.0, 0.1672], ["Si", 0.6667, 0.1667, 0.1672], ["Si", 0.8333, 0.5, 0.1672], ["Si", 0.0, 0.8333, 0.1672], ["Si", 0.0, 0.3333, 0.1672], ["C", 1.0, 0.5, 0.181], ["C", 0.1667, 0.8333, 0.181], ["C", 0.0, 0.0, 0.181], ["C", 0.1667, 0.3333, 0.181], ["C", 0.3333, 0.6667, 0.181], ["C", 0.3333, 0.1667, 0.181], ["C", 0.5, 0.5, 0.181], ["C", 0.6667, 0.8333, 0.181], ["C", 0.5, 1.0, 0.181], ["C", 0.6667, 0.3333, 0.181], ["C", 0.8333, 0.6667, 0.181], ["C", 0.8333, 0.1667, 0.181], ["Si", 1.0, 0.5, 0.2229], ["Si", 0.1667, 0.8333, 0.2229], ["Si", 0.0, 0.0, 0.2229], ["Si", 0.1667, 0.3333, 0.2229], ["Si", 0.3333, 0.6667, 0.2229], ["Si", 0.3333, 0.1667, 0.2229], ["Si", 0.5, 0.5, 0.2229], ["Si", 0.6667, 0.8333, 0.2229], ["Si", 0.5, 1.0, 0.2229], ["Si", 0.6667, 0.3333, 0.2229], ["Si", 0.8333, 0.6667, 0.2229], ["Si", 0.8333, 0.1667, 0.2229], ["C", 0.1667, 0.6667, 0.2369], ["C", 0.3333, 0.0, 0.2369], ["C", 0.1667, 0.1667, 0.2369], ["C", 0.3333, 0.5, 0.2369], ["C", 0.5, 0.8333, 0.2369], ["C", 0.5, 0.3333, 0.2369], ["C", 0.6667, 0.6667, 0.2369], ["C", 0.8333, 0.0, 0.2369], ["C", 0.6667, 0.1667, 0.2369], ["C", 0.8333, 0.5, 0.2369], ["C", 0.0, 0.8333, 0.2369], ["C", 0.0, 0.3333, 0.2369], ["H", 0.1667, 0.6667, 0.2605], ["H", 0.3333, 0.0, 0.2605], ["H", 0.1667, 0.1667, 0.2605], ["H", 0.3333, 0.5, 0.2605], ["H", 0.5, 0.8333, 0.2605], ["H", 0.5, 0.3333, 0.2605], ["H", 0.6667, 0.6667, 0.2605], ["H", 0.8333, 0.0, 0.2605], ["H", 0.6667, 0.1667, 0.2605], ["H", 0.8333, 0.5, 0.2605], ["H", 0.0, 0.8333, 0.2605], ["H", 0.0, 0.3333, 0.2605], ["O", 0.7915, 0.5291, 0.8508], ["O", 0.1569, 0.9744, 0.6845], ["Al", 0.2462, 0.0034, 0.9389], ["O", 0.6029, 0.9467, 0.6916], ["Al", 0.5548, 0.8808, 0.8503], ["O", 0.0865, 0.9309, 0.9168], ["O", 0.555, 0.8979, 0.7876], ["Al", 0.525, 0.7204, 0.7742], ["O", 0.2226, 0.4093, 0.86], ["O", 0.3203, 0.8808, 0.6965], ["Si", 0.4567, 0.9836, 0.7826], ["O", 0.6093, 0.1977, 0.6968], ["O", 0.8343, 0.3784, 0.8155], ["Al", 0.3981, 0.561, 0.7271], ["Si", 0.6897, 0.3622, 0.7089], ["Al", 0.1476, 0.8413, 0.7113], ["O", 0.8647, 0.9938, 0.6889], ["O", 0.2591, 0.7387, 0.8994], ["O", 0.0488, 0.4253, 0.9151], ["Al", 0.9841, 0.6288, 0.7675], ["O", 0.0194, 0.9936, 0.6418], ["Al", 0.934, 0.8346, 0.9415], ["O", 0.9754, 0.46, 0.7607], ["O", 0.0541, 0.1331, 0.8268], ["O", 0.4588, 0.9672, 0.8631], ["O", 0.471, 0.9398, 0.9644], ["O", 0.4686, 0.6583, 0.9207], ["Al", 0.5698, 0.5552, 0.6764], ["O", 0.38, 0.5864, 0.7982], ["O", 0.3073, 0.8685, 0.7985], ["O", 0.9835, 0.9804, 0.9648], ["O", 0.3259, 0.1523, 0.9625], ["O", 0.5392, 0.5651, 0.7545], ["O", 0.1795, 0.3185, 0.6443], ["Al", 0.1613, 0.142, 0.6634], ["O", 0.6113, 0.4356, 0.7972], ["O", 0.8659, 0.4209, 0.7056], ["O", 0.4092, 0.6929, 0.8527], ["O", 0.7991, 0.809, 0.9167], ["O", 0.6545, 0.8173, 0.8738], ["Al", 0.2465, 0.4832, 0.6671], ["O", 0.4562, 0.7416, 0.7384], ["Al", 0.6539, 0.1622, 0.6613], ["Al", 0.3157, 0.9783, 0.6627], ["O", 0.3874, 0.5013, 0.6915], ["O", 0.8522, 0.6939, 0.642], ["O", 0.5032, 0.4956, 0.9636], ["Al", 0.0376, 0.4022, 0.7268], ["O", 0.9949, 0.5011, 0.6423], ["Si", 0.9282, 0.5358, 0.8343], ["O", 0.9722, 0.9814, 0.7388], ["Al", 0.4978, 0.6503, 0.8826], ["O", 0.6548, 0.4636, 0.9094], ["Al", 0.3534, 0.0887, 0.8583], ["Al", 0.909, 0.8559, 0.7664], ["O", 0.9748, 0.6549, 0.8974], ["Al", 0.0859, 0.5826, 0.8944], ["Si", 0.6997, 0.8799, 0.6792], ["Al", 0.6244, 0.3, 0.8163], ["O", 0.9065, 0.0782, 0.8875], ["O", 0.8243, 0.6632, 0.9628], ["Al", 0.2467, 0.4188, 0.781], ["O", 0.1711, 0.8413, 0.6401], ["Al", 0.9355, 0.3302, 0.7906], ["O", 0.8221, 0.6516, 0.765], ["Si", 0.0152, 0.3695, 0.9486], ["O", 0.6425, 0.4639, 0.6929], ["Al", 0.9883, 0.5364, 0.6786], ["Si", 0.311, 0.3568, 0.88], ["Si", 0.5004, 0.8135, 0.9456], ["Si", 0.6509, 0.5033, 0.7646], ["Al", 0.0107, 0.8263, 0.6594], ["O", 0.2327, 0.2491, 0.7819], ["O", 0.1139, 0.4174, 0.8053], ["O", 0.4548, 0.998, 0.7478], ["Si", 0.9779, 0.0979, 0.7145], ["O", 0.4838, 0.0167, 0.6436], ["O", 0.3573, 0.6634, 0.9642], ["O", 0.6438, 0.8343, 0.9638], ["O", 0.0029, 0.4968, 0.9658], ["O", 0.6761, 0.8491, 0.6437], ["O", 0.2839, 0.0891, 0.8203], ["Al", 0.3562, 0.5003, 0.943], ["O", 0.3158, 0.1433, 0.6442], ["O", 0.0698, 0.5491, 0.8528], ["O", 0.9438, 0.2159, 0.7291], ["O", 0.2457, 0.1819, 0.8726], ["O", 0.059, 0.9387, 0.7932], ["O", 0.6657, 0.3137, 0.6423], ["O", 0.5374, 0.2641, 0.8529], ["O", 0.8403, 0.1451, 0.7847], ["O", 0.0133, 0.7069, 0.6881], ["O", 0.8846, 0.2143, 0.9618], ["O", 0.1632, 0.8492, 0.9632], ["Si", 0.8193, 0.9025, 0.888], ["O", 0.9399, 0.8903, 0.8657], ["Al", 0.633, 0.436, 0.8728], ["O", 0.7139, 0.9878, 0.8317], ["Al", 0.0449, 0.0953, 0.8636], ["O", 0.0127, 0.6668, 0.8085], ["O", 0.6706, 0.3562, 0.9645], ["O", 0.6597, 0.3837, 0.7442], ["O", 0.182, 0.8933, 0.8556], ["O", 0.3019, 0.3736, 0.9146], ["Al", 0.2455, 0.5419, 0.8337], ["Al", 0.4687, 0.9011, 0.7181], ["Al", 0.6669, 0.4948, 0.9458], ["O", 0.654, 0.7247, 0.6933], ["O", 0.1302, 0.1962, 0.6973], ["O", 0.3552, 0.028, 0.9058], ["O", 0.5068, 0.5063, 0.6414], ["O", 0.0945, 0.7791, 0.747], ["O", 0.5547, 0.1329, 0.7999], ["O", 0.7456, 0.8493, 0.7823], ["Al", 0.165, 0.8742, 0.8156], ["O", 0.7987, 0.1537, 0.6441], ["O", 0.2252, 0.4572, 0.7442], ["Si", 0.161, 0.1164, 0.8044], ["O", 0.526, 0.9078, 0.9146], ["Al", 0.0485, 0.8267, 0.884], ["Si", 0.3917, 0.9019, 0.8966], ["Si", 0.7333, 0.9883, 0.7969], ["O", 0.3109, 0.6315, 0.6434], ["O", 0.4845, 0.4809, 0.8703], ["O", 0.1698, 0.3759, 0.9634], ["O", 0.125, 0.4983, 0.6932]]}, "definitions": "The barrier for holes is the channel's valence edge less the insulator's, and that for electrons is the insulator's conduction edge less the channel's. By our own rule, the glass's valence edge passes over one filled level for every 20 anions, which in oxides usually puts it 0.2 to 0.7 eV under the highest, and with nitrogen can put it further. Its conduction edge passes over up to as many empty levels that are spread over fewer than ten atoms.", "notes_on_the_results": {"known_limit": "Against 12 measured cases on GaN and SiC, ten of this method's conduction edges were within about 0.8 eV, as often high as low. MgO's was about 3 eV too low, and that of an oxide of Al and Ti 1.5 eV too high. So a change in the barrier for electrons between insulators was no better than predicting none. "}, "run_times": ["r²SCAN and HSE06 on the channel's crystal (8 atoms): 8 s on 16 vCPUs (Intel Xeon).", "melt, quench and vibrations of the glass with PET-MAD, 6 runs (122 atoms): 1,939 to 2,261 s each on 4 vCPUs (AMD EPYC, Intel Xeon).", "r²SCAN relaxation of the glass in the DFT code, 6 runs (122 atoms): 97 to 336 s each on 16 vCPUs (AMD EPYC, Intel Xeon).", "levels of the glass in the DFT code, once with HSE06 and twice with dielectric-dependent PBE0, 6 runs (122 atoms): 254 to 381 s each on 16 vCPUs (Intel Xeon).", "melt and quench of the insulator on the channel with PET-MAD, 10 runs (294 atoms): 681 to 2,397 s each on 16 vCPUs (AMD EPYC, Intel Xeon).", "r²SCAN relaxation of the stack in the DFT code, 10 runs (390 atoms): 151 to 297 s each on 16 vCPUs (AMD EPYC, Intel Xeon)."]}